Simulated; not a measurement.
{"formula": "Rb8Au3Br4Cl", "space_group": "R-3m", "property": "electric field gradients and quadrupole couplings", "method": {"name": "r²SCAN+rVV10", "program": "dft", "known_error": "These runs use's own PAW data, which differ from the ground state's."}, "notes": ["The gradients are for atoms at rest. Vzz is the tensor's principal value of largest size. A coupling is the size of eQVzz/h, for the isotope's tabulated quadrupole moment Q (Stone, IAEA, INDC(NDS)-0833, 2021). A site's number counts its element's sites in the structure's order.", "Spin–orbit coupling is left out, which can move the gradients at and beside Au. In our tests it moved some heavy elements' by next to nothing, and Bi's in Bi₂Se₃ by over half.", "The remaining notes are on the crystal's structure and ground state.", "In our tests on compounds of Rh, Ir, Pd, Pt or Au with oxygen or a halogen, the gap in r²SCAN+rVV10 was typically 30 to 50% narrower than HSE06's, which may itself be too wide."], "values": {"sites": {"Rb1": {"Vzz_1e21_V_per_m2": -0.082, "asymmetry": 0.0, "isotope": "87Rb", "quadrupole_coupling_size_MHz": 0.265, "highest_NQR_line_MHz": 0.132}, "Rb2": {"Vzz_1e21_V_per_m2": -0.4, "asymmetry": 0.23, "isotope": "87Rb", "quadrupole_coupling_size_MHz": 1.28, "highest_NQR_line_MHz": 0.647}, "Au": {"Vzz_1e21_V_per_m2": -0.75, "asymmetry": 0.51, "Vzz_axis": "at 53° to its shortest bond (to Rb)", "isotope": "197Au", "quadrupole_coupling_size_MHz": 9.86, "highest_NQR_line_MHz": 5.13}, "Br1": {"Vzz_1e21_V_per_m2": 0.144, "asymmetry": 0.0, "isotope": "79Br", "quadrupole_coupling_size_MHz": 1.07, "highest_NQR_line_MHz": 0.537}, "Br2": {"Vzz_1e21_V_per_m2": -0.55, "asymmetry": 0.74, "isotope": "79Br", "quadrupole_coupling_size_MHz": 4.13, "highest_NQR_line_MHz": 2.25}, "Cl": {"Vzz_1e21_V_per_m2": 0.092, "asymmetry": 0.0, "isotope": "35Cl", "quadrupole_coupling_size_MHz": 0.182, "highest_NQR_line_MHz": 0.091}}}, "structure": {"cell": {"a": 9.618, "c": 23.694}, "sites": [["Rb", "6c", 0, 0, 0.251], ["Rb", "18h", 0.1634, 0.8366, 0.5824], ["Au", "9d", 0.5, 0, 0.5], ["Br", "3a", 0, 0, 0], ["Br", "9e", 0.5, 0, 0], ["Cl", "3b", 0, 0, 0.5]], "relaxed_in": "r²SCAN+rVV10", "starting_structure": "a calculated one from the Alexandria database"}, "ground_state": {"method": "r²SCAN+rVV10", "program": "dft", "energy_above_hull_meV_per_atom": 50, "magnetic_order": "none"}, "notes_on_the_results": {"notes": ["By Löwdin's projections in the DFT code, Au's d orbitals hold 9.96 electrons, and dxy + dx²−y² − (dxz + dyz)/2 − dz² is 0.00, with z along the axis of Vzz. These counts move charge from anions to cations, so they compare only between sites with like neighbours, and to about 0.03 electron. A positive imbalance makes Vzz more positive, but uneven p orbitals, which aren't counted, often outweigh it.", "The gradient at Au is less sure than the known error says. Those of linear gold(I) were 11 to 38% too small, and those of square-planar gold(III) up to 1.9 mm/s off, most of all where the measured one is near zero."]}, "run_times": {"this_property": ["r²SCAN+rVV10 single point with electric field gradients (16 atoms, 4×4×4 k-mesh): 40 s on 4 vCPUs (Intel Xeon).", "r²SCAN+rVV10 single point (16 atoms, 4×4×4 k-mesh): 24 s on 4 vCPUs (AMD EPYC).", "Together these used 4.3 vCPU-minutes."]}}